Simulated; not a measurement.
{"formula": "Ba2ScO3Br", "space_group": "P4/nmm", "property": "electric field gradients and quadrupole couplings", "method": {"name": "r²SCAN", "program": "dft", "known_error": "In our tests on 74 crystals, 83 quadrupole couplings of various elements lay typically 10% from the measured ones, and within 25% four times in five, though small ones can be far off."}, "notes": ["The gradients are for atoms at rest. Vzz is the tensor's principal value of largest size. A coupling is the size of eQVzz/h, for the isotope's tabulated quadrupole moment Q (Stone, IAEA, INDC(NDS)-0833, 2021). A site's number counts its element's sites in the structure's order.", "The remaining notes are on the crystal's structure and ground state.", "The gap in r²SCAN is typically 20 to 30% too narrow, by our tests."], "caution": "Some of these results are doubtful; see the notes after them.", "structure": {"origin_choice": 2, "cell": {"a": 4.219, "c": 15.51}, "sites": [["Ba", "2c", 0.25, 0.25, 0.0923], ["Ba", "2c", 0.25, 0.25, 0.3342], ["Sc", "2c", 0.25, 0.25, 0.7966], ["O", "2c", 0.25, 0.25, 0.923], ["O", "4f", 0.75, 0.25, 0.2232], ["Br", "2c", 0.25, 0.25, 0.5796]], "relaxed_in": "r²SCAN", "starting_structure": "a guess, made by putting other elements into another crystal's structure, and relaxing or resizing it with learned potentials"}, "values": {"sites": {"Ba1": {"Vzz_1e21_V_per_m2": -8.82, "asymmetry": 0.0, "isotope": "137Ba", "quadrupole_coupling_size_MHz": 50.3, "highest_NQR_line_MHz": 25.2}, "Ba2": {"Vzz_1e21_V_per_m2": 1.11, "asymmetry": 0.0, "isotope": "137Ba", "quadrupole_coupling_size_MHz": 6.33, "highest_NQR_line_MHz": 3.16}, "Sc": {"Vzz_1e21_V_per_m2": 4.22, "asymmetry": 0.0, "isotope": "45Sc", "quadrupole_coupling_size_MHz": 22.5, "highest_NQR_line_MHz": 4.81}, "O1": {"Vzz_1e21_V_per_m2": -2.23, "asymmetry": 0.0, "isotope": "17O", "quadrupole_coupling_size_MHz": 1.38, "highest_NQR_line_MHz": 0.415}, "O2": {"Vzz_1e21_V_per_m2": -1.05, "asymmetry": 0.99, "isotope": "17O", "quadrupole_coupling_size_MHz": 0.649, "highest_NQR_line_MHz": 0.172}, "Br": {"Vzz_1e21_V_per_m2": 4.13, "asymmetry": 0.0, "Vzz_axis": "along c (towards a neighbouring Sc)", "isotope": "79Br", "quadrupole_coupling_size_MHz": 30.8, "highest_NQR_line_MHz": 15.4}}}, "ground_state": {"method": "r²SCAN", "program": "dft", "energy_above_hull_meV_per_atom": 0, "magnetic_order": "none"}, "notes_on_the_results": {"notes": ["By Löwdin's projections, Br's p orbital along the axis of Vzz holds 1.80 electrons, and the two across it 1.80 each on average. These counts move charge from anions to cations, so they compare only between sites with like neighbours, and to about 0.03 electron. In our tests an imbalance of under 0.2 electron followed the gradient poorly.", "Where the asymmetry is near 1, Vzz's sign and axis say little."]}, "run_times": {"this_property": ["r²SCAN single point with electric field gradients (14 atoms, 243 k-points): 23 s on 4 vCPUs (Intel Xeon).", "r²SCAN single point (14 atoms, 243 k-points): 27 s on 4 vCPUs (Intel Xeon).", "Together these used 3.3 vCPU-minutes."]}}